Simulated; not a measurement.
{"formula": "C21H14BrFO2S", "space_group": "P-1", "property": "relaxed structure and formation energy", "method": {"name": "r²SCAN+rVV10", "program": "dft", "known_error": "On molecular and organic crystals with hydrogen in our tests, none with a Hubbard U, it put 14 formation energies 0.1 eV per atom below their measured enthalpies, and made volumes 5% too small, on average. Its competing phases and elements may have used any of our builds. Put on one zero, their energies agreed within 0.13 meV per atom in nine of ten, but about one magnetic run in fifty ended in another state."}, "notes": ["The hull is built from a list of measured and predicted phases of these elements, in the same method. Most of those were relaxed by a learned potential and then loosely by DFT, which in a few left the potential's cell as it was.", "The formation energy leaves out zero-point energy, which matters with so much hydrogen.", "The cohesive energy is relative to free atoms, and not to free molecules.", "An organic compound can lie far above the hull and still keep, since its bonds change only over high barriers.", "The groups are judged by their atoms' distances, and leave out bonds to metals.", "A label such as C1 counts that element's sites, in the structure's order.", "The formation energy is relative to graphite, H₂ molecules, O₂ molecules, orthorhombic S₈, solid Br₂ and F₂ molecules.", "Our list of phases has no other structure of this formula, so none was compared.", "In a crystal of molecules, the gap in r²SCAN+rVV10 was typically 35 to 45% narrower than by G₀W₀ in our tests."], "structure": {"cell": {"a": 7.803, "b": 10.533, "c": 11.032, "alpha": 73, "beta": 73.41, "gamma": 80.63}, "sites": [["C", "2i", 0.0354, 0.0802, 0.1097], ["C", "2i", 0.067, 0.943, 0.3611], ["C", "2i", 0.0883, 0.6542, 0.7261], ["C", "2i", 0.086, 0.5674, 0.6538], ["C", "2i", 0.0957, 0.0459, 0.6711], ["C", "2i", 0.1114, 0.9786, 0.797], ["C", "2i", 0.1508, 0.6045, 0.8377], ["C", "2i", 0.142, 0.4331, 0.6897], ["C", "2i", 0.1959, 0.0709, 0.1442], ["C", "2i", 0.2141, 0.001, 0.2683], ["C", "2i", 0.2018, 0.3841, 0.803], ["C", "2i", 0.2084, 0.469, 0.8783], ["C", "2i", 0.2728, 0.4235, 0.996], ["C", "2i", 0.2871, 0.6789, 0.2333], ["C", "2i", 0.3255, 0.4642, 0.1667], ["C", "2i", 0.3396, 0.3039, 0.0658], ["C", "2i", 0.3364, 0.5325, 0.2536], ["C", "2i", 0.3745, 0.3282, 0.1781], ["C", "2i", 0.3982, 0.4545, 0.3612], ["C", "2i", 0.4399, 0.252, 0.2852], ["C", "2i", 0.4473, 0.3188, 0.3745], ["H", "2i", 0.0244, 0.132, 0.0111], ["H", "2i", 0.0427, 0.7585, 0.6951], ["H", "2i", 0.08, 0.8883, 0.4583], ["H", "2i", 0.1561, 0.6717, 0.8939], ["H", "2i", 0.1377, 0.3687, 0.6302], ["H", "2i", 0.1782, 0.6993, 0.3145], ["H", "2i", 0.2102, 0.0911, 0.5982], ["H", "2i", 0.2367, 0.9713, 0.8239], ["H", "2i", 0.2454, 0.2791, 0.8313], ["H", "2i", 0.2463, 0.7235, 0.1424], ["H", "2i", 0.3431, 0.9914, 0.29], ["H", "2i", 0.4009, 0.7291, 0.2302], ["H", "2i", 0.4091, 0.501, 0.4339], ["H", "2i", 0.4858, 0.1478, 0.2968], ["O", "2i", 0.2645, 0.5211, 0.0572], ["O", "2i", 0.4513, 0.9146, 0.9293], ["S", "2i", 0.3848, 0.1495, 0.0248], ["Br", "2i", 0.4651, 0.7795, 0.477], ["F", "2i", 0.0265, 0.6158, 0.5444]], "relaxed_in": "r²SCAN+rVV10", "before_relaxation": {"source": "a measured one from the Crystallography Open Database", "space_group": "P-1", "cell": {"a": 7.996, "b": 10.664, "c": 11.169, "alpha": 71.98, "beta": 74.69, "gamma": 79.96}, "sites": [["C", "2i", 0.0378, 0.0897, 0.1001], ["C", "2i", 0.0577, 0.9464, 0.351], ["C", "2i", 0.0875, 0.6529, 0.7225], ["C", "2i", 0.0906, 0.569, 0.6502], ["C", "2i", 0.097, 0.037, 0.6886], ["C", "2i", 0.1076, 0.9661, 0.8136], ["C", "2i", 0.1482, 0.6022, 0.8347], ["C", "2i", 0.1508, 0.4366, 0.6852], ["C", "2i", 0.1908, 0.0746, 0.1414], ["C", "2i", 0.202, 0.002, 0.2657], ["C", "2i", 0.2097, 0.3865, 0.7989], ["C", "2i", 0.2095, 0.4685, 0.8749], ["C", "2i", 0.2727, 0.4214, 0.9944], ["C", "2i", 0.2845, 0.6741, 0.2268], ["C", "2i", 0.3256, 0.4604, 0.1636], ["C", "2i", 0.3368, 0.3025, 0.0661], ["C", "2i", 0.3367, 0.528, 0.2488], ["C", "2i", 0.3727, 0.3258, 0.1775], ["C", "2i", 0.3997, 0.4497, 0.3555], ["C", "2i", 0.4376, 0.2491, 0.2848], ["C", "2i", 0.4476, 0.3145, 0.3715], ["H", "2i", 0.0324, 0.1376, 0.0138], ["H", "2i", 0.0446, 0.7437, 0.696], ["H", "2i", 0.0643, 0.897, 0.4368], ["H", "2i", 0.1482, 0.6592, 0.8854], ["H", "2i", 0.152, 0.381, 0.6328], ["H", "2i", 0.1703, 0.6887, 0.283], ["H", "2i", 0.1967, 0.0747, 0.6294], ["H", "2i", 0.2138, 0.9556, 0.8402], ["H", "2i", 0.2505, 0.2953, 0.8251], ["H", "2i", 0.2781, 0.7145, 0.1363], ["H", "2i", 0.3086, 0.9904, 0.2921], ["H", "2i", 0.3711, 0.7146, 0.2468], ["H", "2i", 0.4103, 0.4888, 0.4185], ["H", "2i", 0.473, 0.157, 0.2975], ["O", "2i", 0.2647, 0.5191, 0.0532], ["O", "2i", 0.4666, 0.9204, 0.9177], ["S", "2i", 0.3782, 0.148, 0.0298], ["Br", "2i", 0.4669, 0.7844, 0.4794], ["F", "2i", 0.0325, 0.6188, 0.5394]]}}, "values": {"formation_energy_eV_per_atom": -0.092, "energy_above_hull_meV_per_atom": 246, "cohesive_energy_eV_per_atom": 5.24, "band_gap_eV": 2.66, "gap_is_direct": false, "least_direct_gap_eV": 2.67, "density_g_per_cm3": 1.72, "volume_Å3_per_atom": 10.35, "magnetic_order": "none", "covalent_groups_of_non_metals_per_formula_unit": {"C21H14BrFO2S": 1}, "dimensions_of_bonding": 0, "is_polar": false, "nearest_neighbours_Å": {"C–H": 1.08, "C–F": 1.35, "C–O": 1.36, "C–C": 1.38, "O–S": 1.5, "C–Br": 1.91}, "neighbours": {"C1, C2, C3, C5, C6, C7, C8, C10, C11, C19 and C20": "1 H at 1.08 to 1.09 Å and 2 C at 1.38 to 1.40 Å (C–C–C 116 to 121°)", "C4": "1 F at 1.35 Å and 2 C at 1.38 Å", "C9 and C16": "2 C at 1.38 to 1.44 Å (107 to 121° apart) and 1 S at 1.77 to 1.80 Å", "C12, C17 and C18": "3 C at 1.38 to 1.49 Å", "C13 and C15": "1 O at 1.36 to 1.37 Å and 2 C at 1.38 to 1.45 Å", "C14": "3 H at 1.09 Å and 1 C at 1.49 Å", "C21": "2 C at 1.39 Å (124° apart) and 1 Br at 1.91 Å", "H1, H2, H3, H4, H5, H6, H7, H8, H9, H10, H11, H12, H13 and H14": "1 C at 1.08 to 1.09 Å", "O1": "2 C at 1.36 and 1.37 Å (108° apart)", "O2": "1 S at 1.50 Å", "S": "1 O at 1.50 Å and 2 C at 1.77 and 1.80 Å", "Br": "1 C at 1.91 Å", "F": "1 C at 1.35 Å"}, "lowest_mixture_of_other_formulas": [{"formula": "C", "share_of_atoms": 0.475}, {"formula": "CH4", "space_group": "I-43m", "share_of_atoms": 0.25, "formation_energy_eV_per_atom": -0.258, "structure_is_from": "the Materials Project"}, {"formula": "(H3O)Br", "space_group": "R3m", "share_of_atoms": 0.125, "formation_energy_eV_per_atom": -0.827, "structure_is_from": "the Materials Project"}, {"formula": "(H3O)F", "space_group": "Pnma", "share_of_atoms": 0.125, "formation_energy_eV_per_atom": -1.363, "structure_is_from": "the Materials Project"}, {"formula": "S", "share_of_atoms": 0.025}], "energy_above_that_mixture_meV_per_atom": 246}, "measured": ["Measured at 173 K: a = 7.996 Å, b = 10.664 Å, c = 11.169 Å, α = 71.98°, β = 74.69° and γ = 79.96° (Choi et al., Acta Crystallographica E, 2013; COD 2238292). The relaxed volume is 4.7% smaller. In the measured cell, the relaxed fractional coordinates put every atom but H within 0.20 Å of its measured place, and every H within 0.43 Å. A measured place of H is often rough, above all where it was found with X-rays, which hardly see H and put it too near the atom that it is bonded to."], "notes_on_the_results": {"notes": ["DFT reaches this structure both by itself and after a learned potential has taken the relaxation's first steps. No distortion of lower symmetry was looked for, except any that an order of spins or orbitals brings, so the crystal may be unstable against one.", "The strongest bonds, judged by their lengths, form separate C₂₁H₁₄O₂SBrF groups, and the shortest contact between those is H–O at 2.21 Å. Between atoms other than H it is O–S at 2.88 Å.", "No moments survive from a start with parallel spins.", "The band gap is indirect, from Γ to the zone-boundary point k = (0, 0.5, 0). The least direct gap lies at the zone-boundary point k = (0, 0.5, 0). Here k is in the reciprocal axes of the conventional cell."]}, "run_times": {"relaxation_and_ground_state": ["The learned potential PET-MAD, first guess at the structure, which DFT may not use (80 atoms): 57 s on 4 vCPUs (AMD EPYC).", "r²SCAN+rVV10 single point, 2 runs (80 atoms, 12 k-points, spin-polarised): 17 to 48 s each on 16 vCPUs.", "r²SCAN+rVV10 relaxation, 4 runs (80 atoms): from 13 s (12 k-points, 2 steps) to 51 s (12 k-points, 17 steps) on 16 vCPUs, summing to 2.4 min.", "r²SCAN+rVV10 single point with band energies, 2 runs (80 atoms, 12 k-points): 27 s (bands at 46 k-points) and 39 s (bands at 83 k-points) on 16 vCPUs.", "Together these used 76 vCPU-minutes."]}}